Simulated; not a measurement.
{"formula": "Ba2YTaO6", "space_group": "Fm-3m", "property": "point defect", "of": {"defect": "Y on Ba's site"}, "method": {"name": "r²SCAN supercell at one k-point, searched from several starting structures in PBEsol, corrected for its size, and set against HSE06's band edges", "program": "VASP 6.6.1, with our DFT code for the band edges and the permittivity, and pydefect 0.10.1 for the correction"}, "notes": ["Charges from +1 to −1 were calculated, in a supercell of 60 atoms whose images lie 10.4 Å apart. There, at one mean-value k-point, away from Γ, VASP relaxed twelve defect structures with PBEsol, and then, with r²SCAN, the best at each charge that the defect held. A relaxation stops, often at its first step in the second functional, once it is predicted to gain under 4 meV more in the first or 8 meV in the second, and that gain is counted. One that runs out of steps may have up to 50 meV left. The size correction (after Kumagai and Oba) uses a static permittivity of 44.", "The band edges are HSE06's, by our DFT code, 5.0 eV apart. Aligned by the mean electrostatic potential, HSE06's valence-band top lies 0.72 eV below r²SCAN's, and its conduction-band bottom 0.28 eV above r²SCAN's, whose gap is 3.96 eV with the supercell's settings. These values leave out spin–orbit coupling, which narrows the ground state's gap by 0.07 eV. Unless it is said below, a deep level stays put while those edges move, so its depth changes by that edge's shift.", "Only the nearest neighbours are listed, so longer bonds may be left out.", "The remaining notes are on the crystal's structure and ground state.", "In a wide-gap oxide of Ti, V, Nb, Ta, Mo or W, the gap in r²SCAN is typically 0 to 15% below the measured edge of absorption, by our tests."], "caution": "Some of these results are doubtful; see the notes after them.", "structure": {"cell": {"a": 8.458}, "sites": [["Ba", "8c", 0.25, 0.25, 0.25], ["Y", "4a", 0, 0, 0], ["Ta", "4b", 0.5, 0.5, 0.5], ["O", "24e", 0.2643, 0, 0]], "relaxed_in": "r²SCAN", "starting_structure": "a calculated one from the Materials Project"}, "values": {"stable_charges": null, "transition_levels": null}, "ground_state": {"method": "r²SCAN", "program": "our DFT code", "energy_above_hull_meV_per_atom": 0, "magnetic_order": "none"}, "notes_on_the_results": {"notes": ["The defect's levels aren't settled, since the perfect crystal itself gains by the distortion that the defect sets off.", "What follows is what came out all the same, and none of it is settled. Started from the distortion around one of the defect's states, the perfect supercell falls by 0.10 eV in PBEsol, and each state's energy may hold a gain of that kind. As the Fermi level rises through the gap, the defect's charge goes from +1 to 0. (+1/0) lies 4.58 eV above the valence-band top and 0.38 eV below the conduction-band bottom: its electron traps itself on a single Ta (one with 6 O neighbours). That comes from the closed shell's own orbital, counted from the band edge, which avoids the self-interaction that spreads such a carrier. This level moves with that edge, so HSE06's shift is no part of its depth.", "At a charge of +1, it has 6 O at 2.29 to 2.45 Å, where Ba had 12 O at 2.99 Å (of which 6 O are now 3.47 to 3.64 Å away), and lies 0.7 Å off the site. At a charge of 0 the defect has the trapped electron. 53% of its orbital is on one Ta, with 15% on one Y nearby. The Ta's 6 bonds to O, of 1.93 to 2.09 Å, change by between −0.03 and +0.07 Å. Farther out, one Y at 3.18 Å moves most, by 0.83 Å.", "At a charge of −1 it can rearrange, but the best such structure that was found misses being stable by 0.44 eV where it comes nearest: it has 6 O at 2.33 to 2.65 Å, where Ba had 12 O at 2.99 Å (of which 6 O are now 3.38 to 3.79 Å away), and lies 0.9 Å off the site.", "Formation energy, not settled: 0.11 eV with the Fermi level in mid-gap (−2.37 eV at the valence-band top and 2.22 eV at the conduction-band bottom), under the conditions of growth that favour the defect most, with chemical potentials, counted from the elements at 0 K, of −2.58 eV for Y and −1.89 eV for Ba, in equilibrium with elemental Ta, solid Y₂O₃ from the Materials Project and solid Y₃TaO₇ from the Materials Project. Under the conditions that favour it least, it costs 3.76 eV more. Where the energy is below zero, the defect would form until it had moved the Fermi level.", "At a charge of 0 the defect can capture a hole from the valence-band top, which frees 4.58 eV. Its luminescence isn't settled, since its levels aren't, so these numbers are only for information. The atoms then move, by 11.3 amu^½ Å in mass-weighted distance, and give 0.92 eV to phonons, so the emission peaks at 3.66 eV. Of that relaxation, 0.38 eV is the correction for the cell's size, mostly for the ions' polarisation beyond it. The motion and its forces are only those within the cell. By the forces that set off that motion, the phonons' mean energy is 72 meV, and so the Huang–Rhys factor is 13. That makes the band 0.61 eV wide at half its height in the cold, and 0.65 eV at 300 K. The two states' parabolas cross 3.6 eV up, which is the classical barrier to capture without light. Any error in HSE06's gap passes into these energies.", "At a charge of −1 the extra electrons spread widely from each of the search's usual starting structures that settled in PBEsol, whose conduction band lies too low. So four distorted starting structures were relaxed again at a k-point where that band lies 0.12 eV higher. The lowest structure that kept those electrons localised was relaxed in r²SCAN at the usual k-point, and kept them there too.", "Another form of this crystal is 1 meV per atom lower, so this one may be unstable to a distortion that this supercell can't hold."], "on_the_method": {"known_error": "This sort of defect wasn't checked systematically, but donors' levels deeper than 0.1 eV were 0.4 eV from measured ones on average, and anion vacancies' 0.6 eV; formation energies were 0.5 eV off for Schottky and Frenkel pairs, nearly all in halides, and a like calculation of neutral oxygen vacancies was 0.8 eV off."}}, "run_times": {"this_property": ["Our DFT code, HSE06 single point (10 atoms, 4×4×4 k-mesh): 15 s on 16 vCPUs (AMD EPYC).", "Our DFT code, r²SCAN single point with band energies (10 atoms, 5×5×5 k-mesh, bands at 4 k-points): 6 s on 4 vCPUs (AMD EPYC).", "Our DFT code, r²SCAN DFPT Γ-point phonons, permittivity and Born charges with their ground state (10 atoms, 4×4×4 k-mesh, further k-points of its own for the field's response): 40 s on 4 vCPUs (Intel Xeon).", "pydefect, finite-size charge corrections, 23 runs: 2 to 3 s each on 4 vCPUs, summing to 51 s.", "Its runs, timed or not, include those on the perfect crystal, and any on an element, but not those behind its hull of competing phases."]}}